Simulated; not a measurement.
{"formula": "Ca3Cu2O4Cl2", "space_group": "I4/mmm", "property": "infrared spectrum", "method": {"name": "r²SCAN, from the harmonic vibrations at Γ and the Born charges, with those charges from Berry phases, and with the electronic permittivity in HSE06", "program": "dft", "known_error": "In our tests of r²SCAN on 200 measured infrared and Raman lines of 41 crystals, half of the frequencies were within 1.6% and nine in ten within 7%, soft ones worst, but no intensity was compared with a measurement; none of those tests was on a magnet."}, "notes": ["In our tests HSE06's electronic permittivity was 5% below the measured one in MnO, and 7 to 25% below PBEsol+U's in four oxides.", "By symmetry, the optical modes are 4A1g + B1g + 5Eg, seen in Raman spectra alone; 4A2u + 5Eu, seen in infrared spectra alone; and B2u, seen in neither.", "Only a few kinds of bond are examined in naming a mode's motion, so it may also stretch others.", "The magnetic order has less symmetry than the atoms, and the modes are averaged over its domains, so any splitting that it causes is left out.", "The lines are at their harmonic, transverse frequencies. Stability away from Γ wasn't calculated. Intensities are areas, averaged over directions and for a mole of the formula as it's written. A relative one has the largest as 100, and is null where symmetry forbids the line. Brackets give the direction of the field that is absorbed. Only the main shares of the kinetic energy are given.", "The remaining notes are on the crystal's structure and ground state.", "r²SCAN can choose the wrong magnetic order, or give one to a crystal that really has none."], "caution": "The crystal's structure or ground state is in some doubt; see the notes after the results.", "values": {"infrared_active_lines": 9, "strongest_line_cm-1": 615, "its_intensity_km_per_mol": 2164, "total_intensity_km_per_mol": 5562, "highest_polar_longitudinal_frequency_cm-1": 690, "lines": [{"frequency_cm-1": 78, "symmetry": "Eg", "relative_intensity": null, "raman_active": true, "kinetic_energy": "Ca 38%, Cu 35%, O 17%"}, {"frequency_cm-1": 105, "symmetry": "Eu (⊥ c)", "relative_intensity": 2, "raman_active": false, "kinetic_energy": "Cl 66%, Ca 15%"}, {"frequency_cm-1": 111, "symmetry": "A1g", "relative_intensity": null, "raman_active": true, "kinetic_energy": "Cu 71%"}, {"frequency_cm-1": 152, "symmetry": "A2u (∥ c)", "relative_intensity": 19, "raman_active": false, "kinetic_energy": "Cl 75%, Ca 20%"}, {"frequency_cm-1": 154, "symmetry": "Eg", "relative_intensity": null, "raman_active": true, "kinetic_energy": "Cl 67%, Cu 21%"}, {"frequency_cm-1": 162, "symmetry": "Eu (⊥ c)", "relative_intensity": 11, "raman_active": false, "kinetic_energy": "Ca 85%, Cl 15%"}, {"frequency_cm-1": 165, "symmetry": "A2u (∥ c)", "relative_intensity": 3, "raman_active": false, "kinetic_energy": "Cu 55%, Ca 43%"}, {"frequency_cm-1": 175, "symmetry": "A1g", "relative_intensity": null, "raman_active": true, "kinetic_energy": "Cl 40%, Ca 32%, Cu 27%"}, {"frequency_cm-1": 186, "symmetry": "Eg", "relative_intensity": null, "raman_active": true, "kinetic_energy": "Ca 58%, Cl 23%"}, {"frequency_cm-1": 197, "symmetry": "B2u", "relative_intensity": null, "raman_active": false, "kinetic_energy": "O 100%"}, {"frequency_cm-1": 209, "symmetry": "Eu (⊥ c)", "relative_intensity": 37, "raman_active": false, "kinetic_energy": "Ca 68%, Cu 24%"}, {"frequency_cm-1": 256, "symmetry": "A1g", "relative_intensity": null, "raman_active": true, "kinetic_energy": "Cl 46%, Ca 43%"}, {"frequency_cm-1": 274, "symmetry": "B1g", "relative_intensity": null, "raman_active": true, "kinetic_energy": "O 100%"}, {"frequency_cm-1": 303, "symmetry": "A2u (∥ c)", "relative_intensity": 13, "raman_active": false, "kinetic_energy": "Ca 66%, O 30%"}, {"frequency_cm-1": 338, "symmetry": "Eu (⊥ c)", "relative_intensity": 56, "raman_active": false, "kinetic_energy": "O 83%, Cu 17%"}, {"frequency_cm-1": 346, "symmetry": "Eg", "relative_intensity": null, "raman_active": true, "kinetic_energy": "O 84%, Cu 16%"}, {"frequency_cm-1": 359, "symmetry": "A2u (∥ c)", "relative_intensity": 16, "raman_active": false, "kinetic_energy": "O 53%, Ca 40%"}, {"frequency_cm-1": 424, "symmetry": "A1g", "relative_intensity": null, "raman_active": true, "kinetic_energy": "O 81%, Ca 16%"}, {"frequency_cm-1": 612, "symmetry": "Eg", "relative_intensity": null, "raman_active": true, "kinetic_energy": "O 87%", "motion": "stretches Cu–O"}, {"frequency_cm-1": 615, "symmetry": "Eu (⊥ c)", "relative_intensity": 100, "raman_active": false, "kinetic_energy": "O 87%", "motion": "stretches Cu–O"}]}, "structure": {"cell": {"a": 3.841, "c": 21.506}, "sites": [["Ca", "2a", 0, 0, 0], ["Ca", "4e", 0, 0, 0.1457], ["Cu", "4e", 0, 0, 0.4293], ["O", "8g", 0, 0.5, 0.074], ["Cl", "4e", 0, 0, 0.2997]], "relaxed_in": "r²SCAN", "starting_structure": "a calculated one from the Materials Project"}, "ground_state": {"method": "r²SCAN", "program": "dft", "energy_above_hull_meV_per_atom": 0, "magnetic_order": "antiferromagnetic"}, "notes_on_the_results": {"notes": ["The Born charges, as means over directions and each element's atoms, are 2.45 for Ca, 1.87 for Cu, −2.10 for O and −1.34 for Cl. A line's dipole needn't follow from the mean Born charges, since their principal values run from 0.76 to 2.42 for Cu and from −3.05 to −1.46 for O.", "The remaining notes are on the crystal's structure and ground state.", "Without a U, the gap in r²SCAN of a compound with moments on an open d shell can be several times too narrow."]}, "run_times": {"this_property": ["r²SCAN finite-difference Γ-point phonons with their ground state (22 atoms, 64 k-points, spin-polarised): 2.4 min on 16 vCPUs (AMD EPYC).", "r²SCAN single point with Berry-phase polarisation, 15 runs (22 atoms, 7×7×7 k-mesh, spin-polarised): 14 s to 2.7 min each on 16 vCPUs (AMD EPYC), summing to 21 min.", "HSE06 single point (22 atoms, 32 k-points, spin-polarised): 72 s on 16 vCPUs (AMD EPYC).", "HSE06 DFPT permittivity and Born charges with their ground state (22 atoms, 32 k-points, further k-points of its own for the field's response, spin-polarised): 6.1 min on 32 vCPUs (AMD EPYC).", "Together these used 9.9 vCPU-hours."]}}